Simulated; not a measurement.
{"formula": "Cd4SiS6", "space_group": "Cc", "property": "band gap under pressure", "method": {"name": "r²SCAN, from cells of slightly less and more volume with the shape and atoms relaxed, at 0 K", "program": "dft", "known_error": "In our tests of r²SCAN on nine mostly stiff crystals without moments, the gap's dE/d ln V was on average 1.0 eV from the measured one and its dE/dP 7 meV per GPa, though a soft crystal's error per GPa can be many times that."}, "notes": ["The remaining notes are on the crystal's structure and ground state.", "The gap in r²SCAN is typically 20 to 30% too narrow, by our tests."], "values": {"gap_slope_with_pressure_meV_per_GPa": 43.0, "gap_slope_with_log_volume_eV": -1.81, "least_direct_gap_slope_with_log_volume_eV": -1.81, "hydrostatic_bulk_modulus_GPa": 42.0}, "structure": {"cell": {"a": 12.432, "b": 7.097, "c": 12.457, "beta": 110.54}, "sites": [["Cd", "4a", 0, 0.0774, 0], ["Cd", "4a", 0.1319, 0.3023, 0.3446], ["Cd", "4a", 0.3167, 0.3879, 0.6926], ["Cd", "4a", 0.3441, 0.1056, 0.0043], ["Si", "4a", 0.0674, 0.23, 0.7549], ["S", "4a", 0.1116, 0.4719, 0.6768], ["S", "4a", 0.1373, 0.0131, 0.2068], ["S", "4a", 0.1405, 0.2703, 0.9354], ["S", "4a", 0.3222, 0.2485, 0.507], ["S", "4a", 0.3863, 0.2617, 0.2031], ["S", "4a", 0.4485, 0.2707, 0.8862]], "relaxed_in": "r²SCAN", "starting_structure": "a measured one from the Crystallography Open Database"}, "ground_state": {"method": "r²SCAN", "program": "dft", "energy_above_hull_meV_per_atom": 0, "band_gap_eV": 1.97, "magnetic_order": "none"}, "notes_on_the_results": {"notes": ["With 2% less and more volume (steps of 0.02 in ln V), and the shape and atoms relaxed, the pressure changes by +0.88 and −0.80 GPa, which is a bulk modulus of 42.0 GPa. Each 1% of volume changes a by 0.33%, b by 0.34% and c by 0.35%, and the angles too.", "The r²SCAN gap changes by +36 meV when squeezed and by −36 meV when stretched, so dE/d ln V is −1.81 eV and dE/dP is 43.0 meV per GPa.", "The gap stays direct, so the least direct gap has nearly the same slope."]}, "run_times": {"this_property": ["r²SCAN relaxation in a fixed cell, 7 runs (22 atoms, 81 k-points): from 25 s (4 steps) to 65 s (5 steps) on 16 vCPUs, summing to 5.2 min.", "r²SCAN single point with band energies, 3 runs (22 atoms, 24 k-points, bands at 14 k-points): 6 to 9 s each on 16 vCPUs (AMD EPYC), summing to 22 s.", "Together these used 89 vCPU-minutes."]}}